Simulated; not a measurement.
{"formula": "Sr5YS6", "space_group": "C2/m", "property": "orbital make-up of the electronic states", "method": {"name": "r²SCAN+rVV10, with Löwdin's projections of the states", "program": "our DFT code", "known_error": "In our tests on 61 crystals, our DFT code and VASP agreed within 0.05 eV on a centre and 1 point on a share nine times in ten, but another choice of orbitals often changes a share by 10 to 60% of itself, and typically moves a centre by 0.1 eV, or by 0.3 for an early metal's d and 0.7 for a metal's p."}, "notes": ["Our DFT code projects the states on free atoms' orbitals, made orthogonal by Löwdin's method, and our own script averages over energy, so counts and shares are approximate.", "A shell's centre is the mean energy of the middle 80% of its filled states, over all its element's atoms, and its marks are the means around their 10% and 90% points. Its count includes its share of the bonds, so a formally empty shell has one too.", "Energies are from the Fermi level, and states are counted down to −17 eV. A shell may have gaps between its marks, so its centre is a mean and needn't be a level. Weight in a distant band can pull a mark far out, and the centre too.", "Densities of states are of both spins, and are converged to about 5%, except beside narrow peaks and in dips. Those at the Fermi level are averaged over about 0.1 eV, so beside a steep edge they take in its tail.", "The rest of the states lies in shells that aren't named, such as most elements' outer s, or in no orbital, as between the atoms. Most metals' empty p shells aren't projected on, so their neighbours' counts and shares take in part of that weight.", "The empty d shell of Sr is projected on for the shares, and not for the counts.", "The d shells of Sr and Y are wide enough to take in part of the neighbours' states, so their weight in the filled states and at the Fermi level can be too high."], "structure": {"cell": {"a": 7.243, "b": 12.529, "c": 7.234, "beta": 109.52}, "sites": [["Sr", "2a", 0, 0, 0], ["Sr", "4g", 0, 0.3305, 0], ["Sr", "4h", 0, 0.1662, 0.5], ["Y", "2d", 0, 0.5, 0.5], ["S", "4i", 0.2632, 0, 0.7411], ["S", "8j", 0.2391, 0.3409, 0.7403]], "relaxed_in": "r²SCAN+rVV10", "starting_structure": "a calculated one from the Alexandria database"}, "values": {"filled_shells": {"Y 4d": {"electrons_per_atom": 1.9, "centre_eV": null, "lower_mark_eV": null, "upper_mark_eV": -0.3}, "S 3p": {"electrons_per_atom": 5.3, "centre_eV": -4.49, "lower_mark_eV": -5.4, "upper_mark_eV": -3.8}}, "states_at_the_fermi_level_per_eV_per_atom": 0.2, "mean_states_per_eV_per_atom_in_ranges_from_the_fermi_level": {"−1.5 to 0 eV": 0.056, "−0.3 to 0 eV": 0.17, "0 to 0.3 eV": 0.25, "0 to 1.5 eV": 0.38}, "shares_at_the_fermi_level_percent": {"Sr 4d": 62, "Y 4d": 27, "S 3p": 6, "the rest": 5}, "states_at_the_fermi_level_per_eV_per_atom_of_its_element": {"Sr 4d": 0.3, "Y 4d": 0.66, "S 3p": 0.025}}, "ground_state": {"method": "r²SCAN+rVV10", "program": "our DFT code", "energy_above_hull_meV_per_atom": 26, "magnetic_order": "none"}, "notes_on_the_results": {"notes": ["Part of Y 4d lies far down, among the s bands, which pull its lower mark down to −12.2 eV, and can pull its centre too, which comes out at −4.83 eV, so neither is given as a value.", "Within 1.5 eV of the Fermi level the density of states, per eV and atom and averaged over about 0.1 eV, is highest (0.62) at the upper end of that range. Unaveraged, it is under 0.002, as in a gap or a very light band, from about −3.30 to −0.70 eV.", "The remaining notes are on the crystal's structure and ground state.", "The ground state's Fermi level lies about 0.7 eV above a gap of about 2.6 eV, with 1 electron between them for every 12 atoms."]}, "run_times": {"this_property": ["Our DFT code, r²SCAN+rVV10 single point with density of states, 2 runs (12 atoms, 180 k-points, 1,210-point k-mesh for the density of states): 46 s each on 16 vCPUs (AMD EPYC).", "Of these, the runs added for the analysis of the shells (methods run: r²SCAN+rVV10) used 12 vCPU-minutes.", "Of these, the runs added for the analysis of the Fermi level (methods run: r²SCAN+rVV10) used 12 vCPU-minutes.", "A calculation may also rest on runs that weren't added for it."]}}